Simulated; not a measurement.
{"formula": "Zr4AlGe", "space_group": "I422", "property": "Bader charges", "method": {"name": "r²SCAN, with Bader's analysis of the density", "program": "our DFT code", "known_error": "In our tests on over 100 crystals, our DFT code's and VASP's mean charges of an element differed by 0.01 e in the median, and by about 0.3 e at most, in perchlorates, where our DFT code's match a calculation with all the electrons."}, "notes": ["A Bader charge is not an oxidation state: in a salt it's usually smaller, and in an alloy it also counts how the atoms share the space.", "Our own script averages the atoms' charges, and gives any maximum of the density on a bond between two like atoms of a non-metal or metalloid to those atoms.", "Electrons between the atoms, as in an electride, count as an atom's unless the density has a maximum there."], "structure": {"cell": {"a": 6.74, "c": 5.404}, "sites": [["Zr", "8j", 0.1538, 0.6538, 0.25], ["Al", "2a", 0, 0, 0], ["Ge", "2b", 0, 0, 0.5]], "relaxed_in": "r²SCAN", "starting_structure": "a calculated one, made by putting other elements into a structure from the Materials Project or the Crystallography Open Database and relaxing it with the learned potential PET-OMat"}, "values": {"mean_charges_e": {"Zr": 0.75, "Al": -0.92, "Ge": -2.07}, "mean_basin_volumes_Å3": {"Zr": 19.4, "Al": 20.1, "Ge": 25.2}}, "ground_state": {"method": "r²SCAN", "program": "our DFT code", "energy_above_hull_meV_per_atom": 3, "magnetic_order": "none"}, "run_times": {"this_property": ["Our DFT code, r²SCAN single point with Bader charges (6 atoms, 9×9×9 k-mesh): 20 s on 4 vCPUs (AMD EPYC)."]}}